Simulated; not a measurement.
{"formula": "Ba2EuTaO6", "space_group": "R-3", "property": "band gap", "method": {"name": "HSE06, without phonons or spin–orbit coupling", "program": "dft", "known_error": "We have no test on trivalent europium, whose empty 4f level may set the gap, and in our tests on three chalcogenides of divalent europium, whose gaps start from 4f levels, HSE06 was 1 to 1.5 eV narrower than the measured gap."}, "notes": ["The least direct gap is taken within one spin.", "Spin–orbit coupling, which is left out, splits a partly filled f shell, and may change this gap markedly.", "Coordinates of k are in the reciprocal axes of the conventional cell.", "The remaining notes are on the crystal's structure and ground state.", "r²SCAN puts Eu's filled 4f levels too high, which narrows the gap of a compound of divalent Eu or closes it, and its volume can be 5% too small. It also binds trivalent Eu too weakly, by about 0.6 eV for each Eu atom beyond its usual error, in our test against measurement.", "r²SCAN can choose the wrong magnetic order, or give one to a crystal that really has none."], "caution": "The crystal's structure or ground state is in some doubt; see the notes after the results.", "structure": {"cell": {"a": 6.053, "c": 14.617}, "sites": [["Ba", "6c", 0, 0, 0.2511], ["Eu", "3a", 0, 0, 0], ["Ta", "3b", 0, 0, 0.5], ["O", "18f", 0.0257, 0.4693, 0.2453]], "relaxed_in": "r²SCAN", "starting_structure": "a calculated one from the Materials Project"}, "values": {"band_gap_eV": 3.68, "gap_type": "indirect", "valence_top_at": "Γ", "conduction_bottom_at": "zone-boundary point k = (0, 0, 1.5)", "least_direct_gap_eV": 3.83, "least_direct_gap_at": "Γ", "band_gap_with_spin_orbit_eV": null}, "ground_state": {"method": "r²SCAN", "program": "dft", "energy_above_hull_meV_per_atom": 0, "band_gap_eV": 0.57, "band_gap_with_spin_orbit_eV": 0.49, "magnetic_order": "ferromagnetic", "kind_of_order_is_decided_in_this_method": false}, "notes_on_the_results": {"notes": ["Both edges belong to the majority spin.", "HSE06 with spin–orbit coupling isn't set up here for magnets. The change that the coupling makes in r²SCAN would leave a gap of 3.60 eV, but what it does to this partly filled shell there needn't hold in HSE06.", "The remaining notes are on the crystal's structure and ground state.", "The crystal's relaxation began in space group I4/m with 10 atoms in the primitive cell, and didn't keep that symmetry.", "Its Eu has a moment of about 6 μB, which marks it as trivalent, or nearly so. The real trivalent ion has no moment in its ground state, since its orbital moment, which is left out here, cancels its spin. r²SCAN also puts its one empty majority-spin 4f level at or just above the Fermi level, which closes any real gap or makes it far too narrow."]}, "run_times": {"this_property": ["HSE06 single point with band energies (10 atoms, 60 k-points, bands at 9 k-points, spin-polarised): 52 s on 16 vCPUs (AMD EPYC)."]}}